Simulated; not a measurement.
{"formula": "Th3In5", "space_group": "Cmcm", "property": "Bader charges", "method": {"name": "r²SCAN, with Bader's analysis of the density", "program": "our DFT code", "known_error": "In our tests on over 100 crystals, our DFT code's and VASP's mean charges of an element differed by 0.01 e in the median, and by about 0.3 e at most, in perchlorates, where our DFT code's match a calculation with all the electrons."}, "notes": ["Sites are numbered by element in the order of the structure's list, and are given only where an element's atoms differ by 0.05 e or more.", "A Bader charge is not an oxidation state: in a salt it's usually smaller, and in an alloy it also counts how the atoms share the space.", "Our own script averages the atoms' charges, and gives any maximum of the density on a bond between two like atoms of a non-metal or metalloid to those atoms.", "Electrons between the atoms, as in an electride, count as an atom's unless the density has a maximum there.", "The values leave out spin–orbit coupling."], "structure": {"cell": {"a": 10.309, "b": 8.279, "c": 10.412}, "sites": [["Th", "4c", 0, 0.1338, 0.25], ["Th", "8e", 0.2943, 0, 0], ["In", "4c", 0, 0.52, 0.25], ["In", "8f", 0, 0.1915, 0.5513], ["In", "8g", 0.2085, 0.7848, 0.25]], "relaxed_in": "r²SCAN", "starting_structure": "a calculated one from the Materials Project"}, "values": {"mean_charges_e": {"Th": 1.39, "In": -0.83}, "charges_of_unlike_sites_e": {"In1": -0.71, "In2": -0.83, "In3": -0.9}, "mean_basin_volumes_Å3": {"Th": 27.2, "In": 28.1}}, "ground_state": {"method": "r²SCAN", "program": "our DFT code", "energy_above_hull_meV_per_atom": 0, "magnetic_order": "none"}, "run_times": {"this_property": ["Our DFT code, r²SCAN single point with Bader charges (16 atoms, 192 k-points): 22 s on 16 vCPUs (AMD EPYC)."]}}